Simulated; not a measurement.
{"formula": "ErMnSi", "space_group": "Pnma", "property": "orbital make-up of the electronic states", "method": {"name": "r²SCAN, with Löwdin's projections of the states", "program": "our DFT code", "known_error": "In our tests on 61 crystals, our DFT code and VASP agreed within 0.05 eV on a centre and 1 point on a share nine times in ten, but another choice of orbitals often changes a share by 10 to 60% of itself, and typically moves a centre by 0.1 eV, or by 0.3 for an early metal's d and 0.7 for a metal's p."}, "notes": ["Our DFT code projects the states on free atoms' orbitals, made orthogonal by Löwdin's method, and our own script averages over energy, so counts and shares are approximate.", "A shell's centre is the mean energy of the middle 80% of its filled states, over all its element's atoms, and its marks are the means around their 10% and 90% points. Its count includes its share of the bonds, so a formally empty shell has one too.", "Energies are from the Fermi level, and states are counted down to −12 eV, or −17 for Er 5d and Si 3p. A shell may have gaps between its marks, so its centre is a mean and needn't be a level. Weight in a distant band can pull a mark far out, and the centre too.", "Densities of states are of both spins, and are converged to about 5%, except beside narrow peaks and in dips. Those at the Fermi level are averaged over about 0.1 eV, so beside a steep edge they take in its tail.", "The rest of the states lies in shells that aren't named, such as most elements' outer s, or in no orbital, as between the atoms. Most metals' empty p shells aren't projected on, so their neighbours' counts and shares take in part of that weight.", "The d shell of Er is wide enough to take in part of the neighbours' states, so its weight in the filled states and at the Fermi level can be too high.", "The remaining notes are on the crystal's structure and ground state.", "Er is calculated as trivalent, with its 4f electrons held in the core, so their moment and levels are left out. Its PAW file is pslibrary's, regenerated with an added f projector that was set by agreement with VASP.", "A non-collinear magnetic order, of which none was calculated, may be lower.", "r²SCAN can give a metal moments that are too large, or that the real one lacks, and can choose the wrong order.", "r²SCAN's large moments on Mn made several metals' volumes over 5% too large in our tests."], "caution": "The crystal's structure or ground state is in some doubt; see the notes after the results.", "values": {"filled_shells": {"Er 5d": {"electrons_per_atom": 2.3, "centre_eV": -2.39, "lower_mark_eV": -6.8, "upper_mark_eV": -0.3}, "Mn 3d": {"electrons_per_atom": 5.6, "centre_eV": -2.98, "lower_mark_eV": -4.2, "upper_mark_eV": -1.0}, "Si 3p": {"electrons_per_atom": 3.4, "centre_eV": -2.77, "lower_mark_eV": -4.8, "upper_mark_eV": -1.1}}, "states_at_the_fermi_level_per_eV_per_atom": 0.76, "mean_states_per_eV_per_atom_in_ranges_from_the_fermi_level": {"−1.5 to 0 eV": 0.58, "−0.3 to 0 eV": 0.73, "0 to 0.3 eV": 0.58, "0 to 1.5 eV": 0.67}, "shares_at_the_fermi_level_percent": {"Er 5d": 43, "Mn 3d": 38, "Si 3p": 7, "the rest": 12}, "states_at_the_fermi_level_per_eV_per_atom_of_its_element": {"Er 5d": 0.97, "Mn 3d": 0.88, "Si 3p": 0.16}}, "structure": {"cell": {"a": 6.892, "b": 4.083, "c": 7.892}, "sites": [["Er", "4c", 0.0188, 0.25, 0.184], ["Mn", "4c", 0.1454, 0.25, 0.563], ["Si", "4c", 0.2777, 0.25, 0.8848]], "relaxed_in": "r²SCAN", "starting_structure": "a calculated one from the Materials Project"}, "ground_state": {"method": "r²SCAN", "program": "our DFT code", "energy_above_hull_meV_per_atom": 0, "magnetic_order_without_4f_moments": "antiferromagnetic"}, "notes_on_the_results": {"notes": ["Within 1.5 eV of the Fermi level the density of states, per eV and atom and averaged over about 0.1 eV, is highest (1.13) at +1.00 eV. Within 1.5 eV of the Fermi level it is lowest (0.34) at −0.60 eV.", "The remaining notes are on the crystal's structure and ground state.", "Learned potentials relaxed some other structures of this formula and put them higher, and DFT didn't calculate them, so one may still be lower."]}, "run_times": {"this_property": ["Our DFT code, r²SCAN single point with density of states (12 atoms, 225 k-points, 1,440-point k-mesh for the density of states, spin-polarised): 2.0 min on 16 vCPUs (AMD EPYC)."]}}